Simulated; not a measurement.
{"formula": "KCd4SbP2", "space_group": "R-3m", "property": "refractive index and optical absorption", "method": {"name": "r²SCAN+rVV10 by independent particles, moved to HSE06's gap, without excitons, local fields, phonons or spin–orbit coupling", "program": "dft", "known_error": "In our test on PbTe, whose gap spin–orbit coupling nearly closes, this method falsely made it a solar cell of 28% efficiency."}, "notes": ["The remaining notes are on the crystal's structure and ground state.", "With spin–orbit coupling a gap in r²SCAN+rVV10 is usually too narrow, so it needn't be nearer the real one than the gap without."], "caution": "Some of these results are doubtful; see the notes after them.", "values": {"refractive_index_at_long_wavelengths": 3.52, "electronic_permittivity": 12.4, "refractive_index_at_589_nm": 3.79, "refractive_index_at_589_nm_by_polarisation": {"across c": 3.82, "along c": 3.99}, "birefringence_at_long_wavelengths": 0.469, "birefringence_at_589_nm": 0.169, "abbe_number": null, "onset_of_direct_absorption_at_1_per_μm_eV": 1.36, "onset_above_band_gap_eV": 0.96, "onset_of_direct_absorption_at_10_per_μm_eV": 1.71, "direct_absorption_at_589_nm_per_μm": 36, "efficiency_of_an_ideal_solar_cell_0.5_μm_thick_by_direct_absorption_percent": 6.9}, "structure": {"cell": {"a": 4.449, "c": 36.522}, "sites": [["K", "3a", 0, 0, 0], ["Cd", "6c", 0, 0, 0.2036], ["Cd", "6c", 0, 0, 0.4045], ["Sb", "3b", 0, 0, 0.5], ["P", "6c", 0, 0, 0.2741]], "relaxed_in": "r²SCAN+rVV10", "starting_structure": "a calculated one, made by putting other elements into a structure from the Materials Project or the Crystallography Open Database and relaxing it with the learned potential PET-OMat"}, "ground_state": {"method": "r²SCAN+rVV10", "program": "dft", "energy_above_hull_meV_per_atom": 4, "magnetic_order": "none"}, "notes_on_the_results": {"notes": ["Spin–orbit coupling takes much of HSE06's gap, so this spectrum, which lacks it, may be far from the real one.", "Every transition is moved up by 0.25 eV, which makes the least direct gap 0.40 eV, as in HSE06. That is also its band gap.", "The transition across r²SCAN+rVV10's least direct gap, at Γ, is allowed: its Kane energy 2|p|²/m is 1.61 eV, as a mean over polarisations (2.4 across c and 0.00 along c). That is summed over the 2 transitions within about 0.03 eV of the lowest.", "Direct absorption that is under 1 per μm, but can still matter in a thick piece, begins at the least direct gap of 0.40 eV.", "Some polarisation reaches 1 per μm at 0.44 eV, but from 0.71 to 1.33 eV none does, and only at 1.52 eV do they all. By axis, it is first reached at 0.44 eV across c and 1.52 eV along c. In between, the strongest absorption falls back to 0.74 per μm, at 1.22 eV.", "Up to 7 eV, the mean ε₂, smoothed by 0.1 eV, has peaks of 0.96 at 0.6 eV, 13 at 2.0 eV, 16 at 3.3 eV and 19 at 4.0 eV.", "Light of 589 nm lies above the direct gap, so the index there is the real part of a complex one, which we haven't tested and which can change fast with the wavelength. The mean index doesn't rise from 656 nm to 486, where it is 4.51 and 3.35, so it has no Abbe number.", "Sunlight (AM1.5G) offers 66.9 mA/cm² above the band gap of 0.40 eV, of which a film 500 nm thick on a mirror, with no reflection at its front, absorbs 49.0. With only the radiative loss of a perfect absorber with that gap, a film's efficiency would be 6.9%. That is as uncertain as the absorption near the edge.", "The shift exceeds the gap that it corrects, so the strength of the absorption near the edge is uncertain. If p, d or f levels of Sb form a band edge, spin–orbit coupling mixes them, which can shrink the spread between polarisations.", "Spin–orbit coupling, which is left out, narrows the least direct gap by 0.22 eV, and may move the onsets by as much. A solar cell's efficiency could be far from this one.", "Spin–orbit coupling may invert these bands, which would make this spectrum's edge false.", "A weaker band lies below the main absorption, and the onset at 1 per μm may be either's.", "The onsets share the error of HSE06's gap. In our tests on 27 semiconductors to which it gave under 1 eV, HSE06 missed the measured gap by 0.2 eV on average.", "The remaining notes are on the crystal's structure and ground state.", "In r²SCAN+rVV10, a gap as narrow as this crystal's is often half the real one, or less."]}, "run_times": {"this_property": ["HSE06 single point with band energies, 2 runs (8 atoms, 100 k-points, bands at 3 k-points): 47 to 51 s each on 16 vCPUs (Intel Xeon).", "r²SCAN+rVV10 single point with independent-particle optics (8 atoms, 169 k-points, 96 bands, k·p interpolation between the k-points): 61 s on 4 vCPUs (Intel Xeon).", "r²SCAN+rVV10 single point with independent-particle optics (8 atoms, 169 k-points, 1 k-point for the optics, 11 empty bands): 35 s on 4 vCPUs (Intel Xeon).", "Together these used 33 vCPU-minutes."]}}